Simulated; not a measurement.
{"material": "TaNi₂Ga on AlGaSb₂(110)", "family": "metallic compounds on III–V and II–VI semiconductors", "design": {"semiconductor": "AlGaSb2", "face": "(110)", "contact": "TaNi2Ga"}, "name": "TaNi₂Ga on AlGaSb₂(110)", "semiconductor": "AlGaSb2", "semiconductor_face": "(110)", "contact": "TaNi2Ga", "contact_structure": "relaxed from COD 1522471", "contact_space_group": "Fm-3m", "spin": "none, so any magnetic order is left out", "terminating_element": null, "segregated_element": null, "method": "Periodic cells of alternating semiconductor and contact, each with two interfaces and its own orientation of the contact, which takes the strain. The learned potential PET-MAD chose each cell's endings and arrangement. Our DFT code then relaxed all but the semiconductor's middle in r²SCAN (PAW, 480 eV). A barrier joins r²SCAN's Fermi level to the bulk's HSE06 band edges through the electrostatic potential in that middle, with spin–orbit coupling in the valence edge. It and the interface energy are means of the cell's two interfaces. The interface energy is against the bulk semiconductor and the strained contact, whose strain energy is the learned potential's, at the chemical potentials given, and against the pure element for any added atoms. A relaxation has settled once its forces are under 0.12 eV/Å and the next step promises under 0.03 eV, or once they are under 0.35 eV/Å and two steps have gained under 0.03 eV.", "check_against_measurements": {"summary": "This method failed its comparison with measurements on such contacts. Against 47 published barriers of cleanly laid contacts on III–V crystals, nearly all pure metals and two on an antimony-covered face, it was 0.30 eV off (root mean square), and 0.19 eV too low on average. The difference between two contacts on one crystal was 0.22 eV off, which is worse than the 0.17 eV of predicting none, though the difference between two semiconductors under one metal did beat that. These compounds, the ordered alloys and interface energies are unchecked. So these values are this method's, and aren't known to be a real contact's.", "properties": {}}, "notes": ["every interface is clean and at 0 K; the search lets the outer 3 to 4 Å of each crystal mix, which for a reactive metal can take up most or all of the contact, as that may be only 11 Å thick", "the search is short and can miss the lowest arrangement, and the barriers have no image lowering or band bending", "the k-mesh is shifted to leave out the zone's centre, so states at a band's very edge aren't sampled; a negative barrier means that the Fermi level lies in the band, and its size is rough", "VASP supplied the band edges' small steps from the k-mesh to the true extrema, and the spin–orbit shift", "AlGaSb₂ is an ordered crystal, which stands for the alloy with equal parts", "a parent compound's calculated gap is 0.2 to 0.4 eV too narrow, so this crystal's is probably narrower than the real alloy's"], "caution": "Some of these results are doubtful; see the notes after them.", "electron_barrier_eV": 0.25, "hole_barrier_eV": 0.6, "hse06_band_gap_eV": 0.85, "interface_energy_J_per_m2": 0.73, "values_are": "means over the cells", "cells_without_a_result": 0, "barrier_standard_error_eV": 0.08, "barrier_standard_error_is": "from the 0.14 eV by which such a contact's cells usually scatter", "chemical_potentials_against_the_elements_eV": {"Al": -0.33, "Ga": -0.33, "Sb": -0.17, "Ta": -0.57, "Ni": -0.28}, "cells": [{"contact_face": "(100)", "contact_strains_percent": [3.9, -1.9], "area_angstrom2": 107.2, "formula": "Al28Ga52Ni60Sb52Ta24", "electron_barrier_eV": 0.37, "hole_barrier_eV": 0.48, "interface_energy_J_per_m2": 0.66, "k_mesh": [4, 2, 1], "largest_force_eV_per_angstrom": 0.073, "relaxation_settled": true, "thickest_mixed_layer_angstrom": 0.2, "contact_atoms": 108, "contact_atoms_over_3.6_angstrom_from_the_semiconductors": 62, "structure_from_the_learned_potential": {"lattice_angstrom": [[0.0, 6.152, 0.0], [-17.433, 0.0, 0.0], [-4.23, -0.118, 41.165]], "species": ["Ni", "Ni", "Ni", "Ni", "Ni", "Ni", "Ni", "Ni", "Ni", "Ni", "Ni", "Ni", "Ga", "Ga", "Ta", "Ga", "Ta", "Ga", "Ta", "Ta", "Ga", "Ta", "Ta", "Ga", "Ni", "Ni", "Ni", "Ni", "Ni", "Ni", "Ni", "Ni", "Ni", "Ni", "Ni", "Al", "Ga", "Ni", "Al", "Al", "Al", "Sb", "Ga", "Sb", "Sb", "Sb", "Sb", "Ga", "Sb", "Ga", "Sb", "Sb", "Ga", "Ga", "Al", "Al", "Al", "Sb", "Sb", "Sb", "Sb", "Al", "Sb", "Sb", "Sb", "Sb", "Ga", "Ga", "Ga", "Ga", "Sb", "Al", "Sb", "Al", "Sb", "Al", "Sb", "Al", "Ga", "Sb", "Ga", "Sb", "Ga", "Sb", "Ga", "Sb", "Sb", "Al", "Sb", "Al", "Sb", "Al", "Sb", "Al", "Ga", "Sb", "Ga", "Sb", "Ga", "Sb", "Ga", "Sb", "Sb", "Al", "Sb", "Al", "Sb", "Al", "Sb", "Al", "Ga", "Sb", "Ga", "Sb", "Ga", "Sb", "Ga", "Sb", "Al", "Sb", "Sb", "Sb", "Sb", "Al", "Al", "Al", "Ga", "Ga", "Ga", "Sb", "Sb", "Sb", "Ga", "Sb", "Sb", "Sb", "Sb", "Ga", "Sb", "Al", "Ni", "Al", "Al", "Ga", "Al", "Ni", "Ni", "Ni", "Ni", "Ni", "Ni", "Ni", "Ni", "Ni", "Ni", "Ni", "Ta", "Ga", "Ta", "Ga", "Ta", "Ta", "Ga", "Ta", "Ga", "Ta", "Ga", "Ga", "Ni", "Ni", "Ni", "Ni", "Ni", "Ni", "Ni", "Ni", "Ni", "Ni", "Ni", "Ni", "Ta", "Ta", "Ta", "Ta", "Ta", "Ta", "Ga", "Ga", "Ga", "Ga", "Ga", "Ga", "Ni", "Ni", "Ni", "Ni", "Ni", "Ni", "Ni", "Ni", "Ni", "Ni", "Ni", "Ni", "Ta", "Ta", "Ta", "Ta", "Ta", "Ta", "Ga", "Ga", "Ga", "Ga", "Ga", "Ga"], "cartesian_positions_angstrom": [[-15.376, 0.54, -18.779], [-15.34, 3.437, -18.854], [-6.529, 3.713, -18.835], [-3.801, 0.404, -18.603], [-3.712, 3.65, -18.834], [-9.634, 0.305, -18.606], [-12.323, 3.709, -18.894], [-6.51, 0.323, -18.588], [-9.604, 3.731, -18.827], [-0.758, 3.381, -18.675], [-12.403, 0.27, -18.599], [-0.615, 0.607, -18.532], [-13.848, 2.023, -17.492], [-8.0, 2.073, -17.371], [-10.968, 2.034, -17.377], [-16.691, 5.01, -17.39], [-2.192, 5.115, -17.312], [-2.258, 2.026, -17.31], [-5.184, 2.061, -17.295], [-8.091, 5.044, -17.282], [-5.061, 5.009, -17.207], [-13.897, 4.949, -17.266], [-16.651, 2.027, -17.026], [-10.998, 5.053, -17.009], [-9.392, 0.666, -15.949], [-9.506, 3.334, -15.832], [-12.622, 0.693, -15.94], [-12.462, 3.338, -15.855], [-0.779, 3.649, -15.896], [-6.542, 0.36, -15.858], [-3.704, 0.619, -15.86], [-0.544, 0.233, -15.784], [-3.659, 3.36, -15.744], [-6.519, 3.686, -15.746], [-15.316, 0.214, -15.76], [-14.315, 2.234, -14.851], [-7.916, 2.017, -14.55], [-16.675, 2.138, -14.54], [-11.018, 1.904, -14.535], [-1.924, 1.951, -14.568], [-5.19, 1.987, -14.442], [-8.36, 5.075, -14.334], [-5.176, 5.097, -14.292], [-13.436, 5.082, -14.304], [-2.319, 5.049, -14.288], [-16.573, 4.716, -14.183], [-15.277, 1.726, -12.146], [-4.434, 6.051, -12.056], [-6.528, 1.705, -11.984], [-17.368, 0.036, -11.941], [-10.909, 1.456, -11.937], [-2.201, 1.488, -11.943], [-8.643, 0.042, -11.846], [-13.179, 0.072, -11.832], [-15.275, 3.074, -9.832], [-10.899, 3.093, -9.831], [-2.164, 3.112, -9.837], [-17.41, 4.626, -9.791], [-4.339, 4.638, -9.797], [-13.101, 4.587, -9.773], [-8.699, 4.595, -9.755], [-6.498, 3.134, -9.746], [-15.254, 1.539, -7.65], [-2.168, 1.567, -7.65], [-10.903, 1.556, -7.647], [-6.53, 1.527, -7.63], [-13.078, 6.16, -7.612], [-0.005, 6.164, -7.613], [-4.332, 6.171, -7.614], [-8.728, 6.175, -7.601], [-13.075, 4.62, -5.448], [-15.254, 3.076, -5.448], [-8.716, 4.62, -5.448], [-10.896, 3.076, -5.448], [-4.358, 4.62, -5.448], [-6.537, 3.076, -5.448], [0.0, 4.62, -5.448], [-2.179, 3.076, -5.448], [-13.075, 0.0, -3.269], [-15.254, 1.532, -3.269], [-8.716, 0.0, -3.269], [-10.896, 1.532, -3.269], [-4.358, 0.0, -3.269], [-6.537, 1.532, -3.269], [0.0, 0.0, -3.269], [-2.179, 1.532, -3.269], [-13.075, 4.62, -1.09], [-15.254, 3.076, -1.09], [-8.716, 4.62, -1.09], [-10.896, 3.076, -1.09], [-4.358, 4.62, -1.09], [-6.537, 3.076, -1.09], [0.0, 4.62, -1.09], [-2.179, 3.076, -1.09], [-13.075, 0.0, 1.09], [-15.254, 1.532, 1.09], [-8.716, 0.0, 1.09], [-10.896, 1.532, 1.09], [-4.358, 0.0, 1.09], [-6.537, 1.532, 1.09], [0.0, 0.0, 1.09], [-2.179, 1.532, 1.09], [-13.075, 4.62, 3.269], [-15.254, 3.076, 3.269], [-8.716, 4.62, 3.269], [-10.896, 3.076, 3.269], [-4.358, 4.62, 3.269], [-6.537, 3.076, 3.269], [0.0, 4.62, 3.269], [-2.179, 3.076, 3.269], [-13.075, 0.0, 5.448], [-15.254, 1.532, 5.448], [-8.716, 0.0, 5.448], [-10.896, 1.532, 5.448], [-4.358, 0.0, 5.448], [-6.537, 1.532, 5.448], [0.0, 0.0, 5.448], [-2.179, 1.532, 5.448], [-10.932, 3.115, 7.58], [-8.731, 4.578, 7.599], [-4.336, 4.574, 7.607], [-0.029, 4.593, 7.603], [-13.093, 4.612, 7.618], [-15.272, 3.088, 7.62], [-2.17, 3.045, 7.649], [-6.534, 3.066, 7.64], [-4.262, 0.051, 9.678], [-8.768, 0.027, 9.692], [-0.056, 0.012, 9.739], [-15.225, 1.473, 9.727], [-6.512, 1.466, 9.784], [-10.898, 1.679, 9.812], [-13.008, 6.032, 9.867], [-2.148, 1.694, 9.97], [-0.889, 4.679, 11.958], [-15.126, 4.987, 12.041], [-4.039, 5.019, 12.143], [-12.267, 5.055, 12.096], [-9.067, 4.993, 12.152], [-12.255, 2.021, 12.226], [-0.802, 2.136, 12.33], [-15.542, 1.971, 12.335], [-6.41, 1.959, 12.38], [-9.495, 2.067, 12.373], [-3.14, 2.246, 12.713], [-2.125, 0.192, 13.513], [-16.889, 0.222, 13.493], [-13.796, 3.351, 13.588], [-10.979, 3.665, 13.623], [-13.792, 0.611, 13.574], [-10.87, 0.375, 13.591], [-16.7, 3.632, 13.681], [-4.999, 3.321, 13.79], [-4.813, 0.668, 13.763], [-7.876, 3.344, 13.762], [-8.052, 0.652, 13.724], [-0.778, 1.945, 14.836], [-6.44, 5.154, 14.894], [-3.507, 4.975, 15.104], [-12.372, 5.182, 14.995], [-9.367, 5.078, 15.072], [-12.29, 1.958, 15.068], [-15.215, 1.977, 15.078], [-15.262, 5.118, 15.062], [-0.713, 5.13, 15.192], [-6.479, 1.902, 15.232], [-9.453, 2.023, 15.182], [-3.567, 1.971, 15.33], [-16.717, 0.624, 16.507], [-4.898, 0.259, 16.618], [-16.774, 3.41, 16.348], [-7.825, 3.7, 16.433], [-10.847, 0.346, 16.615], [-5.153, 3.682, 16.516], [-13.679, 3.668, 16.349], [-8.029, 0.348, 16.627], [-10.974, 3.683, 16.371], [-13.73, 0.374, 16.6], [-2.0, 3.461, 16.507], [-2.138, 0.459, 16.754], [-12.313, 4.98, 18.109], [-9.41, 2.137, 17.931], [-0.581, 5.031, 18.032], [-15.14, 2.147, 17.91], [-6.53, 5.042, 18.123], [-3.592, 2.067, 18.1], [-9.439, 4.968, 18.027], [-6.466, 1.962, 18.018], [-15.193, 5.006, 17.939], [-12.279, 2.056, 17.897], [-3.539, 4.894, 18.06], [-0.684, 1.992, 18.047], [-8.1, 0.568, 19.306], [-5.217, 3.442, 19.655], [-13.726, 0.59, 19.295], [-10.92, 3.361, 19.647], [-2.234, 0.314, 19.449], [-16.675, 3.447, 19.569], [-10.842, 0.58, 19.326], [-7.867, 3.364, 19.644], [-16.466, 0.542, 19.238], [-13.631, 3.359, 19.644], [-4.914, 0.39, 19.396], [-1.962, 3.526, 19.624], [-12.295, 1.82, 21.076], [-9.372, 5.088, 20.834], [-0.582, 1.802, 20.897], [-15.172, 5.102, 20.801], [-6.5, 1.759, 21.001], [-3.627, 4.965, 20.971], [-9.403, 1.879, 21.022], [-6.473, 5.065, 21.006], [-15.171, 1.875, 20.968], [-12.276, 5.092, 20.947], [-3.574, 1.901, 20.915], [-0.664, 5.073, 20.956]]}, "structure_relaxed_in_r2scan": {"lattice_angstrom": [[0.0, 6.152, 0.0], [-17.433, 0.0, 0.0], [-4.093, -0.001, 41.048]], "species": ["Ni", "Ni", "Ni", "Ni", "Ni", "Ni", "Ni", "Ni", "Ni", "Ni", "Ni", "Ni", "Ga", "Ga", "Ta", "Ga", "Ta", "Ga", "Ta", "Ta", "Ga", "Ta", "Ta", "Ga", "Ni", "Ni", "Ni", "Ni", "Ni", "Ni", "Ni", "Ni", "Ni", "Ni", "Ni", "Al", "Ga", "Ni", "Al", "Al", "Al", "Sb", "Ga", "Sb", "Sb", "Sb", "Sb", "Ga", "Sb", "Ga", "Sb", "Sb", "Ga", "Ga", "Al", "Al", "Al", "Sb", "Sb", "Sb", "Sb", "Al", "Sb", "Sb", "Sb", "Sb", "Ga", "Ga", "Ga", "Ga", "Sb", "Al", "Sb", "Al", "Sb", "Al", "Sb", "Al", "Ga", "Sb", "Ga", "Sb", "Ga", "Sb", "Ga", "Sb", "Sb", "Al", "Sb", "Al", "Sb", "Al", "Sb", "Al", "Ga", "Sb", "Ga", "Sb", "Ga", "Sb", "Ga", "Sb", "Sb", "Al", "Sb", "Al", "Sb", "Al", "Sb", "Al", "Ga", "Sb", "Ga", "Sb", "Ga", "Sb", "Ga", "Sb", "Al", "Sb", "Sb", "Sb", "Sb", "Al", "Al", "Al", "Ga", "Ga", "Ga", "Sb", "Sb", "Sb", "Ga", "Sb", "Sb", "Sb", "Sb", "Ga", "Sb", "Al", "Ni", "Al", "Al", "Ga", "Al", "Ni", "Ni", "Ni", "Ni", "Ni", "Ni", "Ni", "Ni", "Ni", "Ni", "Ni", "Ta", "Ga", "Ta", "Ga", "Ta", "Ta", "Ga", "Ta", "Ga", "Ta", "Ga", "Ga", "Ni", "Ni", "Ni", "Ni", "Ni", "Ni", "Ni", "Ni", "Ni", "Ni", "Ni", "Ni", "Ta", "Ta", "Ta", "Ta", "Ta", "Ta", "Ga", "Ga", "Ga", "Ga", "Ga", "Ga", "Ni", "Ni", "Ni", "Ni", "Ni", "Ni", "Ni", "Ni", "Ni", "Ni", "Ni", "Ni", "Ta", "Ta", "Ta", "Ta", "Ta", "Ta", "Ga", "Ga", "Ga", "Ga", "Ga", "Ga"], "cartesian_positions_angstrom": [[-15.384, 0.495, -18.726], [-15.44, 3.58, -18.732], [-6.672, 3.661, -18.716], [-3.799, 0.564, -18.667], [-3.75, 3.591, -18.651], [-9.572, 0.476, -18.709], [-12.406, 3.68, -18.718], [-6.693, 0.489, -18.702], [-9.638, 3.67, -18.719], [-0.857, 3.559, -18.627], [-12.595, 0.382, -18.603], [-0.764, 0.571, -18.586], [-13.96, 2.082, -17.42], [-8.123, 2.112, -17.384], [-11.047, 2.028, -17.323], [-16.814, 5.111, -17.335], [-2.327, 5.18, -17.271], [-2.287, 2.025, -17.257], [-5.266, 2.075, -17.26], [-8.158, 5.13, -17.296], [-5.194, 5.151, -17.278], [-13.993, 5.026, -17.226], [-16.765, 2.07, -17.082], [-11.066, 5.176, -17.102], [-9.464, 0.667, -15.918], [-9.624, 3.5, -15.914], [-12.688, 0.742, -15.902], [-12.523, 3.426, -15.892], [-0.895, 3.675, -15.929], [-6.662, 0.471, -15.859], [-3.835, 0.625, -15.806], [-0.671, 0.339, -15.775], [-3.754, 3.465, -15.811], [-6.602, 3.707, -15.827], [-15.395, 0.317, -15.76], [-14.35, 2.296, -14.801], [-8.063, 2.123, -14.61], [-16.725, 2.24, -14.642], [-11.062, 2.039, -14.533], [-2.053, 2.017, -14.553], [-5.289, 2.11, -14.445], [-8.353, 5.111, -14.352], [-5.246, 5.156, -14.375], [-13.47, 5.145, -14.307], [-2.381, 5.07, -14.297], [-16.636, 4.779, -14.257], [-15.279, 1.743, -12.133], [-4.495, 5.983, -12.033], [-6.471, 1.716, -11.983], [-17.382, 0.051, -11.973], [-10.909, 1.465, -11.952], [-2.255, 1.455, -11.934], [-8.612, 0.078, -11.862], [-13.191, 0.091, -11.822], [-15.273, 3.074, -9.814], [-10.89, 3.098, -9.84], [-2.156, 3.098, -9.835], [-17.409, 4.634, -9.809], [-4.338, 4.609, -9.762], [-13.099, 4.59, -9.771], [-8.687, 4.609, -9.772], [-6.498, 3.111, -9.725], [-15.258, 1.525, -7.64], [-2.16, 1.561, -7.642], [-10.899, 1.558, -7.649], [-6.539, 1.51, -7.612], [-13.073, 6.162, -7.616], [-0.005, 6.151, -7.622], [-4.33, 6.173, -7.614], [-8.734, 6.165, -7.609], [-13.075, 4.62, -5.448], [-15.254, 3.076, -5.448], [-8.716, 4.62, -5.448], [-10.896, 3.076, -5.448], [-4.358, 4.62, -5.448], [-6.537, 3.076, -5.448], [0.0, 4.62, -5.448], [-2.179, 3.076, -5.448], [-13.075, 0.0, -3.269], [-15.254, 1.532, -3.269], [-8.716, 0.0, -3.269], [-10.896, 1.532, -3.269], [-4.358, 0.0, -3.269], [-6.537, 1.532, -3.269], [0.0, 0.0, -3.269], [-2.179, 1.532, -3.269], [-13.075, 4.62, -1.09], [-15.254, 3.076, -1.09], [-8.716, 4.62, -1.09], [-10.896, 3.076, -1.09], [-4.358, 4.62, -1.09], [-6.537, 3.076, -1.09], [0.0, 4.62, -1.09], [-2.179, 3.076, -1.09], [-13.075, 0.0, 1.09], [-15.254, 1.532, 1.09], [-8.716, 0.0, 1.09], [-10.896, 1.532, 1.09], [-4.358, 0.0, 1.09], [-6.537, 1.532, 1.09], [0.0, 0.0, 1.09], [-2.179, 1.532, 1.09], [-13.075, 4.62, 3.269], [-15.254, 3.076, 3.269], [-8.716, 4.62, 3.269], [-10.896, 3.076, 3.269], [-4.358, 4.62, 3.269], [-6.537, 3.076, 3.269], [0.0, 4.62, 3.269], [-2.179, 3.076, 3.269], [-13.075, 0.0, 5.448], [-15.254, 1.532, 5.448], [-8.716, 0.0, 5.448], [-10.896, 1.532, 5.448], [-4.358, 0.0, 5.448], [-6.537, 1.532, 5.448], [0.0, 0.0, 5.448], [-2.179, 1.532, 5.448], [-10.934, 3.116, 7.568], [-8.741, 4.602, 7.611], [-4.339, 4.583, 7.602], [-0.025, 4.627, 7.626], [-13.104, 4.596, 7.592], [-15.284, 3.08, 7.635], [-2.163, 3.07, 7.632], [-6.542, 3.078, 7.645], [-4.246, 0.088, 9.652], [-8.815, 0.078, 9.697], [-0.054, 0.044, 9.79], [-15.185, 1.452, 9.746], [-6.523, 1.471, 9.78], [-10.971, 1.695, 9.802], [-12.952, 5.978, 9.852], [-2.154, 1.74, 9.955], [-0.806, 4.774, 12.07], [-15.061, 5.066, 12.111], [-3.974, 5.142, 12.137], [-12.196, 5.153, 12.19], [-9.074, 5.107, 12.183], [-12.14, 2.1, 12.26], [-0.727, 2.237, 12.449], [-15.393, 2.014, 12.365], [-6.378, 2.035, 12.366], [-9.367, 2.115, 12.45], [-3.097, 2.291, 12.63], [-2.05, 0.309, 13.574], [-16.773, 0.338, 13.586], [-13.689, 3.454, 13.619], [-10.843, 3.71, 13.633], [-13.613, 0.623, 13.622], [-10.775, 0.458, 13.68], [-16.55, 3.672, 13.738], [-4.919, 3.422, 13.725], [-4.759, 0.733, 13.739], [-7.806, 3.497, 13.752], [-7.964, 0.654, 13.762], [-0.678, 2.064, 14.893], [-6.369, 5.172, 14.948], [-3.448, 5.026, 15.055], [-12.253, 5.142, 15.089], [-9.288, 5.123, 15.126], [-12.176, 2.068, 15.073], [-15.159, 2.016, 15.071], [-15.119, 5.18, 15.082], [-0.632, 5.116, 15.148], [-6.393, 2.021, 15.162], [-9.32, 2.107, 15.211], [-3.48, 2.081, 15.247], [-16.681, 0.567, 16.414], [-4.828, 0.385, 16.452], [-16.596, 3.556, 16.422], [-7.801, 3.667, 16.547], [-10.756, 0.484, 16.526], [-5.021, 3.672, 16.559], [-13.698, 3.591, 16.45], [-7.894, 0.475, 16.55], [-10.79, 3.655, 16.528], [-13.638, 0.561, 16.486], [-1.99, 3.578, 16.546], [-2.052, 0.498, 16.552], [-12.25, 5.141, 17.981], [-9.31, 2.084, 18.011], [-0.573, 5.122, 17.991], [-15.142, 2.063, 17.939], [-6.397, 5.174, 18.007], [-3.508, 2.05, 18.015], [-9.311, 5.128, 18.016], [-6.402, 2.041, 17.987], [-15.144, 5.138, 17.932], [-12.215, 2.085, 17.97], [-3.486, 5.106, 18.001], [-0.593, 2.054, 17.955], [-7.883, 0.562, 19.452], [-5.005, 3.582, 19.448], [-13.686, 0.559, 19.373], [-10.783, 3.627, 19.456], [-2.041, 0.51, 19.441], [-16.532, 3.575, 19.438], [-10.77, 0.522, 19.428], [-7.805, 3.591, 19.471], [-16.561, 0.556, 19.385], [-13.725, 3.588, 19.422], [-4.955, 0.55, 19.455], [-2.04, 3.572, 19.446], [-12.242, 2.073, 20.862], [-9.293, 5.15, 20.884], [-0.58, 2.04, 20.863], [-15.14, 5.18, 20.864], [-6.395, 2.049, 20.92], [-3.522, 5.129, 20.878], [-9.328, 2.082, 20.897], [-6.395, 5.159, 20.926], [-15.133, 2.039, 20.891], [-12.241, 5.152, 20.858], [-3.505, 2.052, 20.914], [-0.599, 5.112, 20.877]]}}, {"contact_face": "(100)", "contact_strains_percent": [4.1, -2.1], "area_angstrom2": 107.2, "formula": "Al30Ga49Ni61Sb52Ta24", "electron_barrier_eV": 0.26, "hole_barrier_eV": 0.58, "interface_energy_J_per_m2": 0.69, "k_mesh": [4, 2, 1], "largest_force_eV_per_angstrom": 0.099, "relaxation_settled": true, "thickest_mixed_layer_angstrom": 0.4, "contact_atoms": 109, "contact_atoms_over_3.6_angstrom_from_the_semiconductors": 63, "structure_from_the_learned_potential": {"lattice_angstrom": [[8.716, 0.0, 0.0], [0.0, 12.304, 0.0], [-0.343, 0.077, 41.105]], "species": ["Ni", "Ni", "Ni", "Ni", "Ni", "Ni", "Ni", "Ni", "Ni", "Ni", "Ni", "Ni", "Ga", "Ga", "Ta", "Ta", "Ga", "Ta", "Ga", "Ta", "Ta", "Ta", "Ga", "Ga", "Ni", "Ni", "Ni", "Ni", "Ni", "Ni", "Ni", "Ni", "Ni", "Ni", "Ni", "Ni", "Al", "Al", "Al", "Al", "Ga", "Al", "Sb", "Sb", "Sb", "Sb", "Sb", "Sb", "Ga", "Sb", "Ga", "Ga", "Sb", "Ga", "Al", "Al", "Sb", "Sb", "Sb", "Sb", "Al", "Al", "Sb", "Sb", "Ga", "Ga", "Sb", "Sb", "Ga", "Ga", "Sb", "Al", "Sb", "Al", "Sb", "Al", "Sb", "Al", "Ga", "Sb", "Ga", "Sb", "Ga", "Sb", "Ga", "Sb", "Sb", "Al", "Sb", "Al", "Sb", "Al", "Sb", "Al", "Ga", "Sb", "Ga", "Sb", "Ga", "Sb", "Ga", "Sb", "Sb", "Al", "Sb", "Al", "Sb", "Al", "Sb", "Al", "Ga", "Sb", "Ga", "Sb", "Ga", "Sb", "Ga", "Sb", "Al", "Sb", "Sb", "Sb", "Al", "Al", "Sb", "Al", "Ga", "Ga", "Sb", "Ga", "Ga", "Sb", "Sb", "Sb", "Sb", "Sb", "Sb", "Sb", "Al", "Al", "Al", "Ni", "Al", "Al", "Ni", "Ni", "Ni", "Ni", "Ni", "Ni", "Ni", "Ni", "Ni", "Ni", "Ni", "Ni", "Ta", "Ga", "Ga", "Ta", "Ta", "Ta", "Ga", "Ta", "Ga", "Ta", "Ga", "Ga", "Ni", "Ni", "Ni", "Ni", "Ni", "Ni", "Ni", "Ni", "Ni", "Ni", "Ni", "Ni", "Ta", "Ta", "Ta", "Ta", "Ta", "Ta", "Ga", "Ga", "Ga", "Ga", "Ga", "Ga", "Ni", "Ni", "Ni", "Ni", "Ni", "Ni", "Ni", "Ni", "Ni", "Ni", "Ni", "Ni", "Ta", "Ta", "Ta", "Ta", "Ta", "Ta", "Ga", "Ga", "Ga", "Ga", "Ga", "Ga"], "cartesian_positions_angstrom": [[8.188, 4.638, -18.96], [3.797, 4.64, -18.929], [3.691, 0.543, -18.68], [8.039, 0.552, -18.693], [3.659, 8.624, -18.597], [8.008, 8.612, -18.638], [5.569, 2.486, -18.77], [1.227, 2.455, -18.743], [1.222, 6.712, -18.822], [5.578, 6.74, -18.669], [6.173, 10.732, -18.529], [1.837, 10.708, -18.496], [1.348, 4.624, -17.414], [5.677, 4.63, -17.366], [8.317, 10.755, -17.28], [3.955, 10.754, -17.25], [5.89, 8.671, -17.249], [7.779, 2.761, -17.291], [1.48, 8.592, -17.259], [3.427, 2.736, -17.263], [7.843, 6.452, -17.254], [3.454, 6.472, -17.244], [5.938, 0.533, -17.213], [1.599, 0.502, -17.172], [8.137, 0.63, -16.049], [3.812, 0.617, -16.016], [1.166, 2.569, -15.973], [5.548, 2.571, -15.959], [6.222, 10.726, -15.865], [1.851, 10.637, -15.852], [5.643, 6.723, -15.837], [8.04, 8.56, -15.802], [3.669, 8.571, -15.798], [1.22, 6.639, -15.765], [2.712, 4.552, -15.436], [7.059, 4.587, -15.41], [7.558, 2.347, -14.496], [3.163, 2.326, -14.481], [5.859, 8.758, -14.465], [1.478, 8.69, -14.44], [3.429, 6.634, -14.44], [7.716, 6.678, -14.398], [8.375, 10.933, -14.349], [4.01, 10.917, -14.324], [0.608, 4.465, -14.023], [4.981, 4.382, -14.009], [6.596, 1.513, -12.086], [2.233, 1.503, -12.069], [0.013, 12.27, -11.951], [6.436, 7.792, -11.967], [4.374, 12.272, -11.943], [4.298, 6.247, -11.941], [2.067, 7.862, -11.914], [0.03, 6.198, -11.866], [6.488, 3.064, -9.895], [2.145, 3.054, -9.88], [4.299, 4.614, -9.845], [8.666, 4.587, -9.788], [4.435, 10.766, -9.768], [0.059, 10.783, -9.763], [6.611, 9.26, -9.744], [2.235, 9.295, -9.696], [6.529, 1.581, -7.663], [2.181, 1.564, -7.658], [4.357, 6.127, -7.633], [8.712, 6.14, -7.614], [6.539, 7.668, -7.625], [2.186, 7.664, -7.614], [4.367, 0.034, -7.601], [8.711, 0.048, -7.596], [8.716, 10.772, -5.448], [6.537, 9.228, -5.448], [8.716, 4.62, -5.448], [6.537, 3.076, -5.448], [4.358, 10.772, -5.448], [2.179, 9.228, -5.448], [4.358, 4.62, -5.448], [2.179, 3.076, -5.448], [8.716, 0.0, -3.269], [6.537, 7.684, -3.269], [8.716, 6.152, -3.269], [6.537, 1.532, -3.269], [4.358, 0.0, -3.269], [2.179, 7.684, -3.269], [4.358, 6.152, -3.269], [2.179, 1.532, -3.269], [8.716, 10.772, -1.09], [6.537, 9.228, -1.09], [8.716, 4.62, -1.09], [6.537, 3.076, -1.09], [4.358, 10.772, -1.09], [2.179, 9.228, -1.09], [4.358, 4.62, -1.09], [2.179, 3.076, -1.09], [8.716, 0.0, 1.09], [6.537, 7.684, 1.09], [8.716, 6.152, 1.09], [6.537, 1.532, 1.09], [4.358, 0.0, 1.09], [2.179, 7.684, 1.09], [4.358, 6.152, 1.09], [2.179, 1.532, 1.09], [8.716, 10.772, 3.269], [6.537, 9.228, 3.269], [8.716, 4.62, 3.269], [6.537, 3.076, 3.269], [4.358, 10.772, 3.269], [2.179, 9.228, 3.269], [4.358, 4.62, 3.269], [2.179, 3.076, 3.269], [8.716, 0.0, 5.448], [6.537, 7.684, 5.448], [8.716, 6.152, 5.448], [6.537, 1.532, 5.448], [4.358, 0.0, 5.448], [2.179, 7.684, 5.448], [4.358, 6.152, 5.448], [2.179, 1.532, 5.448], [2.087, 3.13, 7.564], [0.078, 10.718, 7.585], [4.417, 10.731, 7.613], [8.626, 4.622, 7.626], [6.464, 3.086, 7.607], [6.594, 9.204, 7.634], [4.286, 4.606, 7.633], [2.258, 9.188, 7.662], [8.631, 12.314, 9.657], [4.381, 0.04, 9.69], [2.255, 1.606, 9.738], [0.012, 6.153, 9.782], [4.447, 6.168, 9.774], [6.538, 1.596, 9.802], [6.555, 7.735, 9.858], [2.185, 7.663, 9.904], [8.107, 10.612, 11.828], [4.954, 4.798, 12.072], [0.498, 4.773, 12.111], [3.934, 11.282, 12.15], [0.96, 0.604, 12.172], [5.417, 8.462, 12.23], [2.713, 2.717, 12.208], [3.292, 7.005, 12.318], [1.407, 8.64, 12.306], [6.892, 2.192, 12.418], [1.596, 10.896, 13.282], [6.017, 10.589, 13.299], [0.496, 2.509, 13.454], [4.763, 2.643, 13.539], [7.686, 0.278, 13.626], [3.433, 9.095, 13.687], [2.765, 4.732, 13.617], [7.7, 8.68, 13.675], [7.064, 4.392, 13.643], [2.953, 0.758, 13.666], [0.892, 6.762, 13.761], [5.276, 6.721, 13.836], [5.294, 0.443, 14.694], [3.09, 6.862, 14.935], [7.414, 6.681, 14.998], [1.097, 8.896, 15.051], [0.601, 4.615, 15.043], [5.5, 8.85, 15.091], [2.836, 2.68, 15.075], [4.971, 4.608, 15.098], [7.408, 2.474, 15.106], [0.907, 0.514, 15.148], [7.518, 10.739, 15.195], [3.05, 10.905, 15.237], [2.729, 4.782, 16.298], [3.321, 0.692, 16.404], [3.356, 8.764, 16.53], [7.121, 4.607, 16.335], [5.277, 2.468, 16.378], [7.202, 0.502, 16.427], [7.742, 8.697, 16.58], [0.903, 6.745, 16.424], [5.203, 6.712, 16.518], [5.153, 10.944, 16.592], [0.912, 2.61, 16.656], [0.76, 10.83, 16.696], [7.457, 6.603, 17.965], [7.418, 2.617, 18.003], [7.34, 10.859, 18.048], [3.061, 6.613, 17.982], [3.132, 2.726, 17.982], [2.999, 10.902, 18.018], [5.48, 8.757, 17.928], [5.302, 4.622, 17.98], [5.313, 0.638, 18.014], [1.136, 8.714, 17.966], [0.902, 4.676, 17.97], [1.025, 0.614, 17.996], [0.825, 6.777, 19.489], [0.845, 2.558, 19.431], [0.781, 10.82, 19.281], [5.196, 6.77, 19.35], [5.196, 2.579, 19.547], [5.118, 10.819, 19.281], [7.743, 8.732, 19.377], [7.783, 4.652, 19.567], [7.757, 0.586, 19.577], [3.392, 8.756, 19.337], [3.469, 4.682, 19.595], [3.359, 0.628, 19.553], [5.592, 4.708, 20.883], [5.502, 0.445, 20.934], [5.458, 8.862, 20.888], [1.242, 4.671, 20.83], [1.136, 0.424, 20.953], [1.13, 8.897, 20.896], [3.151, 6.825, 20.898], [3.086, 2.586, 20.935], [3.321, 10.791, 20.95], [7.444, 6.807, 20.889], [7.478, 2.59, 20.922], [7.664, 10.769, 20.945]]}, "structure_relaxed_in_r2scan": {"lattice_angstrom": [[8.716, 0.0, 0.0], [0.0, 12.304, 0.0], [-0.775, 0.121, 41.045]], "species": ["Ni", "Ni", "Ni", "Ni", "Ni", "Ni", "Ni", "Ni", "Ni", "Ni", "Ni", "Ni", "Ga", "Ga", "Ta", "Ta", "Ga", "Ta", "Ga", "Ta", "Ta", "Ta", "Ga", "Ga", "Ni", "Ni", "Ni", "Ni", "Ni", "Ni", "Ni", "Ni", "Ni", "Ni", "Ni", "Ni", "Al", "Al", "Al", "Al", "Ga", "Al", "Sb", "Sb", "Sb", "Sb", "Sb", "Sb", "Ga", "Sb", "Ga", "Ga", "Sb", "Ga", "Al", "Al", "Sb", "Sb", "Sb", "Sb", "Al", "Al", "Sb", "Sb", "Ga", "Ga", "Sb", "Sb", "Ga", "Ga", "Sb", "Al", "Sb", "Al", "Sb", "Al", "Sb", "Al", "Ga", "Sb", "Ga", "Sb", "Ga", "Sb", "Ga", "Sb", "Sb", "Al", "Sb", "Al", "Sb", "Al", "Sb", "Al", "Ga", "Sb", "Ga", "Sb", "Ga", "Sb", "Ga", "Sb", "Sb", "Al", "Sb", "Al", "Sb", "Al", "Sb", "Al", "Ga", "Sb", "Ga", "Sb", "Ga", "Sb", "Ga", "Sb", "Al", "Sb", "Sb", "Sb", "Al", "Al", "Sb", "Al", "Ga", "Ga", "Sb", "Ga", "Ga", "Sb", "Sb", "Sb", "Sb", "Sb", "Sb", "Sb", "Al", "Al", "Al", "Ni", "Al", "Al", "Ni", "Ni", "Ni", "Ni", "Ni", "Ni", "Ni", "Ni", "Ni", "Ni", "Ni", "Ni", "Ta", "Ga", "Ga", "Ta", "Ta", "Ta", "Ga", "Ta", "Ga", "Ta", "Ga", "Ga", "Ni", "Ni", "Ni", "Ni", "Ni", "Ni", "Ni", "Ni", "Ni", "Ni", "Ni", "Ni", "Ta", "Ta", "Ta", "Ta", "Ta", "Ta", "Ga", "Ga", "Ga", "Ga", "Ga", "Ga", "Ni", "Ni", "Ni", "Ni", "Ni", "Ni", "Ni", "Ni", "Ni", "Ni", "Ni", "Ni", "Ta", "Ta", "Ta", "Ta", "Ta", "Ta", "Ga", "Ga", "Ga", "Ga", "Ga", "Ga"], "cartesian_positions_angstrom": [[8.31, 4.552, -18.888], [3.965, 4.562, -18.893], [3.897, 0.42, -18.658], [8.23, 0.429, -18.665], [3.792, 8.494, -18.616], [8.188, 8.507, -18.624], [5.769, 2.418, -18.747], [1.406, 2.416, -18.731], [1.491, 6.618, -18.607], [5.797, 6.646, -18.618], [6.338, 10.625, -18.565], [1.97, 10.589, -18.558], [1.542, 4.517, -17.375], [5.923, 4.533, -17.392], [8.466, 10.639, -17.251], [4.105, 10.622, -17.258], [6.074, 8.596, -17.226], [7.948, 2.634, -17.274], [1.69, 8.553, -17.194], [3.59, 2.638, -17.268], [8.041, 6.396, -17.214], [3.675, 6.376, -17.195], [6.129, 0.403, -17.228], [1.781, 0.386, -17.188], [8.325, 0.5, -16.03], [3.991, 0.483, -16.035], [1.336, 2.464, -15.991], [5.721, 2.468, -16.008], [6.383, 10.645, -15.804], [2.026, 10.582, -15.8], [5.863, 6.615, -15.836], [8.244, 8.485, -15.75], [3.875, 8.491, -15.743], [1.434, 6.538, -15.761], [2.903, 4.399, -15.414], [7.265, 4.44, -15.399], [7.711, 2.211, -14.496], [3.29, 2.154, -14.503], [6.047, 8.653, -14.468], [1.691, 8.593, -14.431], [3.67, 6.476, -14.442], [7.905, 6.549, -14.402], [8.542, 10.84, -14.33], [4.179, 10.845, -14.326], [0.795, 4.35, -14.017], [5.167, 4.174, -14.052], [6.672, 1.425, -12.092], [2.3, 1.411, -12.079], [0.09, 12.168, -11.922], [6.411, 7.8, -11.914], [4.452, 12.178, -11.922], [4.198, 6.335, -11.982], [2.003, 7.901, -11.831], [-0.024, 6.215, -11.908], [6.51, 3.049, -9.935], [2.178, 3.036, -9.921], [4.321, 4.626, -9.931], [8.69, 4.581, -9.84], [4.43, 10.749, -9.705], [0.038, 10.789, -9.677], [6.603, 9.248, -9.7], [2.204, 9.309, -9.636], [6.509, 1.596, -7.663], [2.173, 1.575, -7.659], [4.369, 6.086, -7.674], [8.726, 6.108, -7.642], [6.547, 7.628, -7.605], [2.198, 7.627, -7.594], [4.356, 0.05, -7.595], [8.692, 0.083, -7.576], [8.716, 10.772, -5.448], [6.537, 9.228, -5.448], [8.716, 4.62, -5.448], [6.537, 3.076, -5.448], [4.358, 10.772, -5.448], [2.179, 9.228, -5.448], [4.358, 4.62, -5.448], [2.179, 3.076, -5.448], [8.716, 0.0, -3.269], [6.537, 7.684, -3.269], [8.716, 6.152, -3.269], [6.537, 1.532, -3.269], [4.358, 0.0, -3.269], [2.179, 7.684, -3.269], [4.358, 6.152, -3.269], [2.179, 1.532, -3.269], [8.716, 10.772, -1.09], [6.537, 9.228, -1.09], [8.716, 4.62, -1.09], [6.537, 3.076, -1.09], [4.358, 10.772, -1.09], [2.179, 9.228, -1.09], [4.358, 4.62, -1.09], [2.179, 3.076, -1.09], [8.716, 0.0, 1.09], [6.537, 7.684, 1.09], [8.716, 6.152, 1.09], [6.537, 1.532, 1.09], [4.358, 0.0, 1.09], [2.179, 7.684, 1.09], [4.358, 6.152, 1.09], [2.179, 1.532, 1.09], [8.716, 10.772, 3.269], [6.537, 9.228, 3.269], [8.716, 4.62, 3.269], [6.537, 3.076, 3.269], [4.358, 10.772, 3.269], [2.179, 9.228, 3.269], [4.358, 4.62, 3.269], [2.179, 3.076, 3.269], [8.716, 0.0, 5.448], [6.537, 7.684, 5.448], [8.716, 6.152, 5.448], [6.537, 1.532, 5.448], [4.358, 0.0, 5.448], [2.179, 7.684, 5.448], [4.358, 6.152, 5.448], [2.179, 1.532, 5.448], [2.114, 3.142, 7.556], [0.085, 10.745, 7.595], [4.441, 10.75, 7.61], [8.626, 4.601, 7.597], [6.445, 3.094, 7.625], [6.609, 9.199, 7.654], [4.279, 4.661, 7.665], [2.272, 9.219, 7.642], [8.731, 12.338, 9.688], [4.443, 0.016, 9.723], [2.341, 1.637, 9.742], [-0.026, 6.089, 9.78], [4.331, 6.19, 9.868], [6.599, 1.589, 9.816], [6.514, 7.681, 9.85], [2.048, 7.724, 9.873], [8.116, 10.6, 11.806], [5.111, 4.739, 12.062], [0.714, 4.749, 12.092], [3.924, 11.164, 12.1], [1.008, 0.577, 12.169], [5.399, 8.415, 12.216], [2.795, 2.708, 12.219], [3.291, 6.897, 12.038], [1.3, 8.582, 12.281], [6.986, 2.187, 12.426], [1.644, 10.834, 13.207], [6.043, 10.546, 13.249], [0.562, 2.449, 13.55], [4.842, 2.572, 13.552], [7.739, 0.225, 13.583], [3.321, 8.869, 13.654], [2.969, 4.729, 13.587], [7.663, 8.643, 13.681], [7.264, 4.406, 13.59], [3.011, 0.714, 13.59], [0.807, 6.755, 13.762], [5.059, 6.692, 13.817], [5.349, 0.36, 14.629], [2.947, 6.766, 14.999], [7.303, 6.601, 14.957], [1.031, 8.905, 15.039], [0.724, 4.616, 15.007], [5.43, 8.831, 15.038], [2.833, 2.653, 15.04], [5.105, 4.561, 15.044], [7.311, 2.465, 15.052], [0.995, 0.388, 15.104], [7.467, 10.706, 15.174], [3.093, 10.804, 15.135], [2.892, 4.665, 16.435], [3.377, 0.603, 16.229], [3.257, 8.77, 16.483], [7.311, 4.519, 16.411], [5.203, 2.397, 16.337], [7.276, 0.481, 16.392], [7.606, 8.661, 16.516], [0.774, 6.696, 16.442], [5.064, 6.671, 16.449], [5.14, 10.9, 16.555], [0.68, 2.528, 16.434], [0.671, 10.801, 16.688], [7.308, 6.602, 17.889], [7.302, 2.497, 17.99], [7.3, 10.813, 18.04], [2.965, 6.682, 17.912], [2.974, 2.479, 17.904], [2.952, 10.925, 17.928], [5.321, 8.742, 17.906], [5.145, 4.53, 17.883], [5.202, 0.56, 17.989], [0.965, 8.722, 17.94], [0.807, 4.564, 17.903], [0.798, 0.575, 17.996], [0.706, 6.672, 19.253], [0.726, 2.565, 19.455], [0.765, 10.749, 19.353], [5.113, 6.681, 19.248], [5.019, 2.551, 19.457], [5.035, 10.761, 19.308], [7.523, 8.688, 19.376], [7.529, 4.589, 19.455], [7.55, 0.492, 19.621], [3.169, 8.786, 19.323], [3.135, 4.59, 19.418], [3.094, 0.531, 19.598], [5.276, 4.676, 20.802], [5.29, 0.441, 20.897], [5.259, 8.736, 20.858], [0.927, 4.675, 20.824], [0.937, 0.459, 20.949], [0.908, 8.695, 20.864], [3.013, 6.734, 20.802], [2.907, 2.579, 20.884], [3.117, 10.712, 20.907], [7.354, 6.717, 20.832], [7.262, 2.567, 20.883], [7.511, 10.69, 20.929]]}}, {"contact_face": "(110)", "contact_strains_percent": [4.1, 3.9], "area_angstrom2": 53.6, "formula": "Al14Ga26Ni31Sb26Ta14", "electron_barrier_eV": 0.11, "hole_barrier_eV": 0.73, "interface_energy_J_per_m2": 0.83, "rough_electron_barriers_at_the_semiconductors_upper_and_lower_faces_from_the_field_in_its_middle_eV": [0.02, 0.21], "k_mesh": [4, 4, 1], "largest_force_eV_per_angstrom": 0.084, "relaxation_settled": true, "thickest_mixed_layer_angstrom": 0.2, "contact_atoms": 59, "contact_atoms_over_3.6_angstrom_from_the_semiconductors": 40, "structure_from_the_learned_potential": {"lattice_angstrom": [[4.358, 6.152, 0.0], [-4.358, 6.152, 0.0], [3.189, 0.151, 42.178]], "species": ["Ta", "Ta", "Ni", "Ni", "Ga", "Ga", "Ni", "Ni", "Ga", "Ga", "Ni", "Ni", "Ni", "Ni", "Ta", "Ta", "Ni", "Al", "Al", "Sb", "Sb", "Sb", "Sb", "Ga", "Ga", "Al", "Al", "Sb", "Sb", "Sb", "Sb", "Ga", "Ga", "Sb", "Al", "Sb", "Al", "Ga", "Sb", "Ga", "Sb", "Sb", "Al", "Sb", "Al", "Ga", "Sb", "Ga", "Sb", "Sb", "Al", "Sb", "Al", "Ga", "Sb", "Ga", "Sb", "Al", "Al", "Sb", "Sb", "Ga", "Ga", "Sb", "Sb", "Sb", "Sb", "Ni", "Ni", "Al", "Al", "Ta", "Ta", "Ni", "Ni", "Ga", "Ga", "Ni", "Ni", "Ni", "Ni", "Ni", "Ni", "Ga", "Ga", "Ta", "Ta", "Ni", "Ni", "Ga", "Ga", "Ta", "Ta", "Ni", "Ni", "Ni", "Ni", "Ga", "Ga", "Ta", "Ta", "Ni", "Ni", "Ni", "Ni", "Ga", "Ga", "Ta", "Ta", "Ni", "Ni"], "cartesian_positions_angstrom": [[-0.026, 1.65, -18.265], [-0.021, 7.794, -18.252], [-2.344, 6.163, -18.144], [2.031, 3.349, -18.124], [-0.12, 4.723, -18.03], [-0.097, 10.882, -18.009], [-2.328, 3.3, -18.09], [2.013, 6.082, -18.031], [-2.15, 7.82, -16.26], [2.209, 7.75, -16.216], [0.05, 3.013, -16.172], [0.061, 9.159, -16.153], [0.103, 0.278, -16.116], [-0.004, 6.409, -16.112], [-2.185, 4.758, -16.069], [2.176, 4.655, -16.003], [2.172, 9.165, -14.194], [-0.03, 1.712, -14.171], [0.046, 7.846, -14.164], [-0.012, 4.733, -14.118], [-0.003, 10.902, -14.124], [-2.167, 7.856, -12.233], [2.189, 7.769, -12.035], [-0.029, 6.156, -11.836], [-4.309, 6.161, -11.841], [-2.171, 9.23, -9.912], [2.183, 9.24, -9.8], [0.007, 10.756, -9.736], [0.006, 4.598, -9.733], [-2.173, 7.72, -7.685], [2.185, 7.697, -7.637], [0.011, 0.029, -7.585], [-0.003, 6.181, -7.585], [0.0, 10.772, -5.448], [2.179, 3.076, -5.448], [0.0, 4.62, -5.448], [-2.179, 3.076, -5.448], [4.358, 6.152, -3.269], [-2.179, 7.684, -3.269], [0.0, 6.152, -3.269], [2.179, 7.684, -3.269], [0.0, 10.772, -1.09], [2.179, 3.076, -1.09], [0.0, 4.62, -1.09], [-2.179, 3.076, -1.09], [4.358, 6.152, 1.09], [-2.179, 7.684, 1.09], [0.0, 6.152, 1.09], [2.179, 7.684, 1.09], [0.0, 10.772, 3.269], [2.179, 3.076, 3.269], [0.0, 4.62, 3.269], [-2.179, 3.076, 3.269], [4.358, 6.152, 5.448], [-2.179, 7.684, 5.448], [0.0, 6.152, 5.448], [2.179, 7.684, 5.448], [2.161, 3.101, 7.597], [2.16, 9.253, 7.597], [-0.005, 10.752, 7.615], [-0.003, 4.597, 7.613], [4.324, 6.177, 9.722], [-0.034, 6.175, 9.722], [2.174, 7.739, 9.803], [-2.182, 7.739, 9.802], [-0.966, 10.936, 11.915], [-0.966, 4.781, 11.913], [-3.219, 6.557, 12.0], [1.137, 6.552, 12.004], [-0.883, 1.867, 12.15], [-0.889, 8.017, 12.154], [1.253, 4.903, 13.958], [-3.106, 4.909, 13.954], [3.359, 6.486, 13.981], [-0.991, 6.477, 13.982], [-3.088, 7.961, 14.071], [1.27, 7.962, 14.07], [-0.932, 3.311, 14.07], [-0.926, 9.465, 14.072], [1.509, 3.46, 16.009], [1.497, 9.619, 16.002], [1.509, 6.293, 16.02], [-2.843, 6.294, 16.019], [-0.757, 4.897, 15.997], [-0.757, 11.059, 15.995], [-0.843, 1.796, 16.075], [-0.842, 7.944, 16.072], [-1.075, 3.409, 18.045], [-1.057, 9.558, 18.042], [1.209, 7.959, 17.921], [-3.144, 7.955, 17.922], [1.125, 4.866, 18.138], [-3.234, 4.877, 18.134], [-1.074, 6.336, 18.05], [3.277, 6.347, 18.049], [0.868, 6.614, 19.978], [-3.488, 6.617, 19.982], [-1.103, 4.871, 20.021], [-1.097, 11.032, 20.014], [-1.247, 1.798, 20.136], [-1.246, 7.952, 20.135], [0.867, 9.292, 19.984], [0.861, 3.126, 19.986], [-0.966, 3.512, 22.078], [-0.962, 9.671, 22.054], [1.022, 7.962, 22.105], [-3.34, 7.939, 22.124], [1.162, 4.869, 21.914], [-3.195, 4.888, 21.933], [-0.957, 6.231, 22.069], [3.404, 6.235, 22.074]]}, "structure_relaxed_in_r2scan": {"lattice_angstrom": [[4.358, 6.152, 0.0], [-4.358, 6.152, 0.0], [3.4, 0.203, 42.134]], "species": ["Ta", "Ta", "Ni", "Ni", "Ga", "Ga", "Ni", "Ni", "Ga", "Ga", "Ni", "Ni", "Ni", "Ni", "Ta", "Ta", "Ni", "Al", "Al", "Sb", "Sb", "Sb", "Sb", "Ga", "Ga", "Al", "Al", "Sb", "Sb", "Sb", "Sb", "Ga", "Ga", "Sb", "Al", "Sb", "Al", "Ga", "Sb", "Ga", "Sb", "Sb", "Al", "Sb", "Al", "Ga", "Sb", "Ga", "Sb", "Sb", "Al", "Sb", "Al", "Ga", "Sb", "Ga", "Sb", "Al", "Al", "Sb", "Sb", "Ga", "Ga", "Sb", "Sb", "Sb", "Sb", "Ni", "Ni", "Al", "Al", "Ta", "Ta", "Ni", "Ni", "Ga", "Ga", "Ni", "Ni", "Ni", "Ni", "Ni", "Ni", "Ga", "Ga", "Ta", "Ta", "Ni", "Ni", "Ga", "Ga", "Ta", "Ta", "Ni", "Ni", "Ni", "Ni", "Ga", "Ga", "Ta", "Ta", "Ni", "Ni", "Ni", "Ni", "Ga", "Ga", "Ta", "Ta", "Ni", "Ni"], "cartesian_positions_angstrom": [[-0.184, 1.667, -18.219], [-0.18, 7.785, -18.219], [-2.457, 6.309, -18.071], [1.912, 3.281, -18.078], [-0.208, 4.728, -18.044], [-0.193, 10.899, -18.057], [-2.471, 3.194, -18.076], [1.927, 6.175, -17.967], [-2.344, 7.829, -16.151], [2.016, 7.802, -16.149], [-0.112, 3.062, -16.13], [-0.243, 9.224, -16.191], [-0.104, 0.217, -16.112], [-0.213, 6.37, -16.099], [-2.336, 4.734, -16.095], [2.025, 4.681, -15.974], [2.074, 9.232, -14.142], [-0.234, 1.67, -14.202], [-0.044, 7.874, -14.223], [-0.14, 4.752, -14.089], [-0.114, 10.891, -14.108], [-2.162, 7.783, -12.221], [2.112, 7.74, -12.03], [-0.071, 6.131, -11.8], [-4.358, 6.187, -11.871], [-2.14, 9.192, -9.911], [2.173, 9.239, -9.807], [0.006, 10.784, -9.741], [0.024, 4.562, -9.71], [-2.167, 7.698, -7.664], [2.172, 7.692, -7.628], [0.003, 0.028, -7.594], [0.001, 6.158, -7.595], [0.0, 10.772, -5.448], [2.179, 3.076, -5.448], [0.0, 4.62, -5.448], [-2.179, 3.076, -5.448], [4.358, 6.152, -3.269], [-2.179, 7.684, -3.269], [0.0, 6.152, -3.269], [2.179, 7.684, -3.269], [0.0, 10.772, -1.09], [2.179, 3.076, -1.09], [0.0, 4.62, -1.09], [-2.179, 3.076, -1.09], [4.358, 6.152, 1.09], [-2.179, 7.684, 1.09], [0.0, 6.152, 1.09], [2.179, 7.684, 1.09], [0.0, 10.772, 3.269], [2.179, 3.076, 3.269], [0.0, 4.62, 3.269], [-2.179, 3.076, 3.269], [4.358, 6.152, 5.448], [-2.179, 7.684, 5.448], [0.0, 6.152, 5.448], [2.179, 7.684, 5.448], [2.166, 3.104, 7.596], [2.166, 9.256, 7.596], [0.002, 10.758, 7.601], [0.001, 4.606, 7.601], [4.318, 6.159, 9.726], [-0.041, 6.157, 9.728], [2.176, 7.7, 9.768], [-2.182, 7.7, 9.768], [-1.22, 10.976, 11.842], [-1.229, 4.82, 11.837], [-3.332, 6.52, 11.981], [1.027, 6.519, 11.977], [-1.094, 1.863, 12.206], [-1.096, 8.011, 12.207], [0.978, 4.977, 13.983], [-3.382, 4.982, 13.994], [3.157, 6.409, 13.975], [-1.197, 6.398, 13.97], [-3.338, 8.046, 13.933], [1.019, 8.04, 13.93], [-1.18, 3.456, 14.004], [-1.179, 9.603, 14.004], [0.881, 3.316, 15.923], [0.876, 9.458, 15.915], [0.87, 6.551, 15.922], [-3.501, 6.565, 15.926], [-1.228, 4.951, 16.012], [-1.235, 11.103, 16.008], [-1.235, 1.868, 15.992], [-1.23, 8.009, 15.987], [-1.018, 3.42, 18.008], [-1.016, 9.566, 17.995], [1.081, 8.018, 17.998], [-3.272, 8.027, 17.998], [1.064, 4.932, 17.974], [-3.295, 4.934, 17.966], [-1.02, 6.468, 18.011], [3.34, 6.468, 18.005], [0.968, 6.536, 19.975], [-3.392, 6.54, 19.956], [-1.129, 4.94, 19.968], [-1.136, 11.089, 19.956], [-1.141, 1.858, 20.066], [-1.137, 8.02, 20.072], [0.958, 9.5, 19.978], [0.947, 3.332, 19.993], [-0.894, 3.544, 22.01], [-0.883, 9.72, 22.0], [1.115, 8.033, 22.028], [-3.248, 7.99, 22.036], [1.202, 4.942, 22.001], [-3.148, 4.959, 21.996], [-0.881, 6.349, 22.004], [3.478, 6.332, 22.0]]}}], "notes_on_the_results": {"notes": ["the chemical potentials given are in the middle of the range that the two crystals allow; the search could add or remove atoms at those, as if from a reservoir, and the interface energy includes what that gained; had the two crystals been their only source, with pure elements left over, the same cells would give about 1.2 J/m², or less if those elements reacted in turn", "at electron barriers under 0.15 eV the Fermi level is inside r²SCAN's own conduction band, whose electrons may hold the barrier up"]}, "run_times": ["structure search with the learned potential PET-MAD, 4 runs (111 to 216 atoms): 576 to 1,436 s each on 16 vCPUs (AMD EPYC).", "r²SCAN relaxation in our DFT code, 2 runs (216 atoms): 732 to 1,133 s each on 60 vCPUs (AMD EPYC).", "r²SCAN single point in our DFT code (216 atoms): 785 s on 60 vCPUs (AMD EPYC).", "r²SCAN single point in our DFT code (216 atoms): 279 s on 60 vCPUs (AMD EPYC).", "r²SCAN relaxation in our DFT code (111 atoms): 557 s on 16 vCPUs (Intel Xeon).", "r²SCAN single point in our DFT code (111 atoms): 181 s on 16 vCPUs (AMD EPYC)."]}